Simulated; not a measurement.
{"formula": "K2Na2IrO4", "space_group": "P2_1/c", "property": "surface energy and band edges", "of": {"face": "(1 0 -2)", "termination": "K, with Na at 0.94 Å beneath it as cut"}, "method": {"name": "r²SCAN on a slab, with HSE06 for the band edges that are marked so", "program": "dft", "known_error": "Magnets with a gap are untested, and on ten faces of other crystals ionisation energies were on average 0.8 eV too low in r²SCAN and 0.4 eV off in HSE06, and up to 1.7 and 1.1 too low."}, "notes": ["The slab was started in the crystal's magnetic order, and no other was tried at the face.", "The moments are sizes, for each element's outermost atoms, however deep those lie. Each is within a sphere whose radius is about 0.4 of its atom's shortest bond, so a change in that bond at the face changes the value by that alone.", "The cut isn't flat, but goes round some atoms.", "The cut breaks 9.0 K–O (2.65 to 2.85 Å) and 6.0 Na–O (2.36 to 2.40 Å) bonds per nm², for the two new faces together.", "The slab's atoms weren't shaken in DFT, so any distortion that orders the orbitals at the face may have been missed. In our tests with a U on six faces whose ions have a choice of orbitals, shaking lowered two surface energies, by 12 and 23%.", "The slab is bare and stoichiometric. A learned potential (PET-OMat) chose its cut and starting positions, from which r²SCAN relaxed it, with its middle held. A reconstruction may have been missed.", "The remaining notes are on the crystal's structure and ground state.", "With spin–orbit coupling a gap in r²SCAN is usually too narrow, so it needn't be nearer the real one than the gap without.", "The magnetic orders were compared without spin–orbit coupling, which is strong on Ir, and can change which is lowest.", "r²SCAN can choose the wrong magnetic order, or give one to a crystal that really has none."], "caution": "The crystal's structure or ground state is in some doubt; see the notes after the results.", "values": {"surface_energy_J_per_m2": 0.45, "ionisation_energy_eV": 2.03, "electron_affinity_eV": 0.82, "ionisation_energy_hse06_eV": 2.9, "electron_affinity_hse06_eV": 0.35, "gap_at_face_eV": 1.21, "tensile_surface_stress_averaged_over_directions_N_per_m": 0.5, "outer_atoms_move_out_from_slab_middle_A": {"K": -0.27}, "moment_within_spheres_of_topmost_atoms_μB": {"Ir": 1.19}, "their_moment_within_spheres_in_the_crystal_μB": {"Ir": 1.18}}, "structure": {"cell": {"a": 5.986, "b": 11.111, "c": 9.306, "beta": 112.91}, "sites": [["K", "4e", 0.1548, 0.133, 0.2789], ["K", "4e", 0.1657, 0.6377, 0.0027], ["Na", "4e", 0.0668, 0.1081, 0.9069], ["Na", "4e", 0.4313, 0.6128, 0.405], ["Ir", "4e", 0.4862, 0.13, 0.7297], ["O", "4e", 0.2168, 0.0346, 0.7243], ["O", "4e", 0.2415, 0.7248, 0.7603], ["O", "4e", 0.2789, 0.2314, 0.5671], ["O", "4e", 0.2983, 0.5348, 0.5994]], "relaxed_in": "r²SCAN", "starting_structure": "a calculated one from the Materials Project", "slab": {"atoms": 216, "thickness_A": 25.7, "surface_cell": {"a": 11.11, "b": 11.97, "gamma": 90.0}}}, "ground_state": {"method": "r²SCAN", "program": "dft", "energy_above_hull_meV_per_atom": 0, "magnetic_order": "antiferromagnetic"}, "notes_on_the_results": {"notes": ["The values leave out spin–orbit coupling, which takes the crystal's gap from 1.21 to 1.07 eV, and can move both band edges.", "Another cut of this face gives 0.49 J/m².", "The remaining notes are on the crystal's structure and ground state.", "The ground state's band edges weren't searched for again with spin–orbit coupling, so its gap with that may be too wide.", "Without a U, the gap in r²SCAN of a compound with moments on an open d shell can be several times too narrow."]}, "run_times": {"this_property": ["The learned potential PET-OMat, first guess at the structure, which DFT may not use (72 atoms): 12 s on 4 vCPUs (AMD EPYC).", "The learned potential PET-OMat, screening and relaxations of candidate slabs, 5 runs: from 15 s (at most 96 atoms) to 9.6 min (at most 200 atoms, 6 faces) on 16 vCPUs, summing to 21 min.", "r²SCAN relaxation in a fixed cell, 8 runs (spin-polarised, cell with vacuum): from 97 s (72 atoms, 4 k-points, 9 steps) to 6.7 min (216 atoms, 4 k-points, 4 steps) on 16 vCPUs (AMD EPYC), summing to 34 min.", "r²SCAN single point, 15 runs (spin-polarised): from 25 s (72 atoms, 12 k-points) to 5.0 min (216 atoms, 4 k-points, cell with vacuum) on 16 vCPUs (AMD EPYC), summing to 35 min.", "r²SCAN single point with band energies, 5 runs (spin-polarised): from 17 s (72 atoms, 6 k-points, bands at 1 k-point) to 14 min (216 atoms, 4 k-points, bands at 12 k-points, cell with vacuum) on 16 vCPUs (AMD EPYC), summing to 42 min.", "HSE06 single point with band energies (72 atoms, 4 k-points, bands at 3 k-points, spin-polarised): 68 s on 32 vCPUs (AMD EPYC).", "HSE06 single point, 2 runs (144 atoms, 4 k-points, spin-polarised, cell with vacuum): 14 to 16 min each on 32 vCPUs (Intel Xeon).", "HSE06 single point, 2 runs (4 k-points, spin-polarised, cell with vacuum): 5.0 min (72 atoms) and 23 min (144 atoms) on 16 vCPUs (AMD EPYC).", "Together these used 60 vCPU-hours.", "These runs were for 4 cuts of its faces together."]}}